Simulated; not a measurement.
{"formula": "Cs2CdI3Br", "space_group": "Immm", "property": "refractive index and optical absorption", "method": {"name": "r²SCAN+rVV10 by independent particles, moved to HSE06's gap, without excitons, local fields, phonons or spin–orbit coupling", "program": "dft", "known_error": "In our tests on 54 crystals with direct gaps over 1.2 eV, it missed the refractive index measured below the gap by 3% on average, while Abbe numbers were about a quarter too high, and absorption near the edge was often only half the measured."}, "notes": ["If p, d or f levels of I form a band edge, spin–orbit coupling mixes them, which can brighten a weak or forbidden transition, though not one that parity forbids.", "The onsets share the error of HSE06's gap. In our tests on 31 oxides and halides of Zn, Cd, Ga, In, Ge, Sn or Sb, HSE06's gap was nearly always narrower than the measured one, by 0.55 eV on average.", "The remaining notes are on the crystal's structure and ground state.", "The gap of a halide in r²SCAN+rVV10 is typically 25 to 35% too narrow, by our tests.", "With spin–orbit coupling a gap in r²SCAN+rVV10 is usually too narrow, so it needn't be nearer the real one than the gap without."], "caution": "Some of these results are doubtful; see the notes after them.", "values": {"refractive_index_at_long_wavelengths": 1.91, "electronic_permittivity": 3.65, "refractive_index_at_589_nm": 1.99, "refractive_index_at_589_nm_by_polarisation": {"along a": 1.94, "along b": 2.01, "along c": 2.01}, "birefringence_at_long_wavelengths": 0.051, "birefringence_at_589_nm": 0.071, "abbe_number": 13, "onset_of_direct_absorption_at_1_per_μm_eV": 3.0, "onset_above_band_gap_eV": 0.3, "onset_of_direct_absorption_at_10_per_μm_eV": 3.74, "direct_absorption_at_589_nm_per_μm": 0, "efficiency_of_an_ideal_solar_cell_0.5_μm_thick_by_direct_absorption_percent": 4.1}, "structure": {"cell": {"a": 5.614, "b": 5.864, "c": 18.705}, "sites": [["Cs", "4i", 0, 0, 0.3622], ["Cd", "2a", 0, 0, 0], ["I", "2d", 0.5, 0, 0.5], ["I", "4i", 0, 0, 0.1586], ["Br", "2b", 0, 0.5, 0.5]], "relaxed_in": "r²SCAN+rVV10", "starting_structure": "a calculated one from the Alexandria database"}, "ground_state": {"method": "r²SCAN+rVV10", "program": "dft", "energy_above_hull_meV_per_atom": 21, "magnetic_order": "none"}, "notes_on_the_results": {"notes": ["Every transition is moved up by 0.51 eV, which makes the least direct gap 2.95 eV, as in HSE06. The band gap in HSE06 is 2.70 eV, and without phonons nothing is absorbed between the two.", "The transition across r²SCAN+rVV10's least direct gap, at Γ, is weak: its Kane energy 2|p|²/m is 0.63 eV, as a mean over polarisations (0.00 along a, 1.9 along b and 0.00 along c). The first transition at that point whose mean Kane energy is 1 eV or more lies 0.06 eV higher.", "The polarisations' onsets lie close together: their spread, from where one reaches 1 per μm to where all do, is 0.06 eV.", "Up to 10 eV, the mean ε₂, smoothed by 0.1 eV, has peaks of 5.0 at 6.3 eV and 5.5 at 7.6 eV.", "Sunlight (AM1.5G) offers 4.0 mA/cm² above the band gap of 2.70 eV, of which a film 500 nm thick on a mirror, with no reflection at its front, absorbs 1.9 by direct transitions. With only the radiative loss of a perfect absorber with that gap, a film's efficiency would be 4.1%.", "Spin–orbit coupling, which is left out, narrows the least direct gap by 0.31 eV, and may move the onsets by as much. The Abbe number would be lower, with the edge so near to blue light. A solar cell's efficiency could be far from this one."]}, "run_times": {"this_property": ["HSE06 single point with band energies (7 atoms, 32 k-points, bands at 4 k-points): 19 s on 16 vCPUs (Intel Xeon).", "r²SCAN+rVV10 single point with independent-particle optics (7 atoms, 64 k-points, 99 bands, k·p interpolation between the k-points): 91 s on 4 vCPUs (Intel Xeon).", "r²SCAN+rVV10 single point with independent-particle optics (7 atoms, 64 k-points, 1 k-point for the optics, 17 empty bands): 41 s on 4 vCPUs (Intel Xeon).", "Together these used 14 vCPU-minutes."]}}